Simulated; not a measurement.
{"formula": "CaZn(CO3)2", "space_group": "R-3", "property": "point defect", "of": {"defect": "Al on Zn's site"}, "method": {"name": "HSE06 supercell at one k-point, with the atoms held where r²SCAN left them after a search in PBEsol, and corrected for its size", "program": "VASP 6.6.1, with our DFT code for the band gap and the permittivities, and pydefect 0.10.1 for the correction"}, "notes": ["Charges from +1 to −1 were calculated, in a supercell of 80 atoms whose images lie 9.6 Å apart. There, at one mean-value k-point, away from Γ, VASP relaxed ten defect structures with PBEsol, and then, with r²SCAN, the best at each charge that the defect held. A relaxation stops, often at its first step in the second functional, once it is predicted to gain under 4 meV more in the first or 8 meV in the second, and that gain is counted. One that runs out of steps may have up to 50 meV left. The size correction (after Kumagai and Oba) uses a static permittivity of 8.0 to 9.9 by axis.", "Only the nearest neighbours are listed, so longer bonds may be left out.", "The remaining notes are on the crystal's structure and ground state.", "The gap in r²SCAN is typically 20 to 30% too narrow, by our tests."], "caution": "Some of these results are doubtful; see the notes after them.", "values": {"host_band_gap_eV": 6.18, "stable_charges": [1, 0, -1], "further_charges_may_be_stable": true, "transition_levels": [{"charges": "+1/0", "above_valence_band_eV": 5.31, "below_conduction_band_eV": 0.87}, {"charges": "0/-1", "above_valence_band_eV": 5.6, "below_conduction_band_eV": 0.58}]}, "structure": {"cell": {"a": 4.812, "c": 16.017}, "sites": [["Ca", "3a", 0, 0, 0], ["Zn", "3b", 0, 0, 0.5], ["C", "6c", 0, 0, 0.2423], ["O", "18f", 0.0275, 0.2799, 0.2436]], "relaxed_in": "r²SCAN", "starting_structure": "a calculated one from the Materials Project"}, "ground_state": {"method": "r²SCAN", "program": "our DFT code", "energy_above_hull_meV_per_atom": 1, "magnetic_order": "none"}, "notes_on_the_results": {"notes": ["VASP then ran HSE06 on three of the defect's structures and on the perfect cell, with the atoms held. Those are the states that were stable in r²SCAN or might become so, and the hybrid hasn't tested any other charge. The valence-band top is the perfect cell's highest level, moved by r²SCAN's step from its k-point to the true top, and the gap of 6.2 eV is HSE06's by our DFT code.", "As the Fermi level rises through the gap, the defect's charge goes from +1 to 0, then −1. (+1/0) lies 5.31 eV above the valence-band top and 0.87 eV below the conduction-band bottom. (0/−1) lies 5.60 eV above the valence-band top and 0.58 eV below the conduction-band bottom.", "Counting from the valence-band top, the study from r²SCAN's energies, in the same gap, has (+1/0) at 4.37 eV. That study's energy at a charge of 0 isn't plain r²SCAN's, whose self-interaction tends to spread a carrier. The trapped electron's energy is taken from its orbital, as calculated in the same structure without that carrier.", "At a charge of +1, it has 6 O at 1.92 Å, where Zn had 6 O at 2.10 Å. At a charge of 0, with one unpaired electron and 63% of the atoms' spin on one C, it has 6 O at 1.84 to 1.95 Å, where Zn had 6 O at 2.10 Å. At a charge of −1, it has 6 O at 1.84 to 1.96 Å, where Zn had 6 O at 2.10 Å, and 2 O atoms have moved 1.0 Å off their sites.", "With self-interaction taken out, the study in r²SCAN traps an electron 1.81 eV from the conduction-band bottom, at a charge of 0. Methods can differ by half an eV or more on such a carrier, even on one structure.", "At a charge of −1 the extra electrons spread widely from each of the search's usual starting structures that settled in PBEsol, whose conduction band lies too low. So three distorted starting structures were relaxed again at a k-point where that band lies 0.34 eV higher. The lowest structure that kept those electrons localised was relaxed in r²SCAN at the usual k-point, and kept them there too.", "No starting structure put a second electron into the first one's distortion, so a state with two may lie lower than any here, which would deepen its level or add one.", "In the study in r²SCAN, the last electron at a charge of −1 is bound hardly more deeply, if at all, than one that traps itself in the perfect crystal, which gains 0.84 eV with its self-interaction avoided. So it may belong or pass to the host, and that charge may not be stable. HSE06 often makes so wide a gap too narrow, by a few tenths of an eV or, in the widest, by over 2 eV, so levels may lie further from one edge or both than is given, and one just inside the true gap may be missed."], "on_the_method": {"known_error": "Twenty donors' levels were 0.13 eV from measured ones on average, but the eight deeper than 0.1 eV were 0.3 off and the worst 1.2."}}, "run_times": {"this_property": ["Our DFT code, r²SCAN single point (10 atoms, 98 k-points): 5 s on 4 vCPUs (AMD EPYC).", "Our DFT code, HSE06 single point with band energies (10 atoms, 4×4×4 k-mesh, bands at 2 k-points): 18 s on 16 vCPUs (AMD EPYC).", "Our DFT code, r²SCAN single point with band energies (10 atoms, 196 k-points, bands at 4 k-points): 7 s on 4 vCPUs (AMD EPYC).", "Our DFT code, r²SCAN DFPT Γ-point phonons, permittivity and Born charges with their ground state (10 atoms, 98 k-points, further k-points of its own for the field's response): 14 s on 16 vCPUs (AMD EPYC).", "pydefect, finite-size charge corrections, 16 runs: 1 to 3 s each on 4 vCPUs (AMD EPYC), summing to 33 s.", "Its runs, timed or not, include those on the perfect crystal, and the semilocal search for the defect's structures."]}}